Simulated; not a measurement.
{"material": "perovskite BaTiO₃ with 1 Y for Ti and 1 interstitial H in 8 formula units, in the lowest arrangement found, stress-free", "wanted": "its permittivity, soft modes and gap, as a capacitor's dielectric", "series": ["perovskite ATiO₃ with 1 Y for Ti and 1 interstitial H in 8 formula units, in the lowest arrangement found, stress-free: A changes", "perovskite BaTiO₃ with 1 M for Ti and 1 interstitial H in 8 formula units, in the lowest arrangement found, stress-free: M changes", "perovskite BaTiO₃ with 1 Y for Ti in 8 formula units, made neutral, in the lowest arrangement found, stress-free: what makes it neutral changes", "perovskite BaMO₃ with 1 Y for M and 1 interstitial H in 8 formula units, in the lowest arrangement found, stress-free: M changes"], "method": "Plane-wave PAW DFT in VASP 6.6.1 (a patched build, r10), at 0 K and without spin, in a neutral periodic cell, Ba₈Ti₇YHO₂₄. It has a cutoff of 600 eV, mostly the GW potentials, a correction for Pulay stress, and 8 k-points, moved a quarter of a step off Γ. The learned potential PET-MAD relaxed all 4 distinct arrangements of the added and missing atoms. It then searched for distortions from 37 shaken starts, and PBEsol relaxed its lowest 3 minima and went on from the lowest. Each functional relaxed the atoms and the lattice itself, and went on downhill wherever a vibration at Γ was unstable, alone or with a strain, whose stiffness was taken from the learned potential. So only distortions with this cell's period were tried. PBEsol then relaxed the cell again from forms in which some or all of its oppositely polarised chains of octahedra were made parallel, and from the forms into which a field of 1 MV/cm, in any functional, had switched it while storing under a quarter of its work. The forms that the field gave in the LDA were also relaxed in their own functional. The other functionals relaxed PBEsol's lowest too, and each kept its own lowest. Force constants are by central differences: along all 120 directions in PBEsol, and along the soft and polar ones (22 in r²SCAN+rVV10 and 22 in the LDA) in the others, with PBEsol's between the rest. Optical permittivities and Born charges are by perturbation theory, which VASP doesn't have for meta-GGAs. So each permittivity that is labelled r²SCAN+rVV10 has that functional's structure and forces, but PBEsol's optical part and Born charges on that structure. For fields of 1 MV/cm, the atoms are relaxed at fixed strain under the field's forces on their zero-field Born charges, with the symmetry that the field leaves. Gaps are on a finer mesh through Γ. A hybrid's is for the r²SCAN+rVV10 structure, as PBEsol's gap there plus the hybrid's change from it on a coarse mesh. The dielectric-dependent hybrid is PBE0 with its share of exact exchange set to 1 over PBEsol's mean optical permittivity there.", "definitions": "Permittivities are relative and at fixed strain, for one domain with classical ions at 0 K, and have no part from moving walls, hopping defects or carriers. a, b and c are the conventional axes of the ideal perovskite structure, as this cell deforms them. Where it shears them, values along a, b and c are along the three perpendicular directions that lie nearest to them. A mean is a third of the trace. A numerical range is for every force constant being 0.1 eV/Å² stiffer or softer, and a permittivity is given as over a value where a direction that carries a dipole is too flat to resolve. The permittivity between two fields is the change in electric displacement over the change in field, each applied to the relaxed cell. An axis's soft mode is the lowest transverse vibration that gives at least a tenth of the ions' permittivity along it, or else the one that gives most. Where several give about a tenth, a slight change in the forces can change which that is. A negative frequency is an imaginary one. A polar distortion is one that allows a polarisation which the ions on their ideal sites wouldn't, and may be only a dopant's off-centring. Shifts are from the nearest ideal sites, less the anions' mean shift. Their polarisation has no part from the electrons, and includes that of the atoms that move around a dopant or vacancy, which isn't ferroelectricity. Space groups hold within 0.012 Å, and coordinations are Hoppe's effective ones. A cell's framework is the bonds of the cations on Ti's sites, up to 1.3 times each one's mean length. The cell counts as its phase while it keeps most of the ideal framework's bonds, gains few others, and keeps roughly its shape, so it may be tilted, distorted, or rebuilt around a dopant.", "known_errors": ["Against measurements, where the first method is judged by marks that were set beforehand. In these checks alone, a cell with any polar distortion counts as having a 1/ε of 0, since none of the measured crystals is ferroelectric.", "1/ε of titanates and KTaO₃ at room temperature, in r²SCAN+rVV10, PBEsol and the LDA: 5 values are off by a mean 46%, 61% and 32%, or with signs −43%, −61% and −12% (mark 20%). That misses. Scored again afterwards, with each polar cell's own permittivity: 5 values are off by a mean 36%, 42% and 32%, or with signs −33%, −41% and −12%.", "1/ε of rutile, titanates and BaZrO₃ under 50 K, in r²SCAN+rVV10, PBEsol and the LDA: 6 values are off by a mean 32%, 49% and 31%, or with signs −27%, −49% and −2.7% (mark 20%). That misses.", "1/ε between undoped oxides or their axes, in r²SCAN+rVV10, PBEsol and the LDA: 20 changes are off by 23%, 24% and 26% of their mean size (mark 50%); the sign is right in 20, 20 and 20 of 20 (mark 80%). That passes. Scored again afterwards, with each polar cell's own permittivity: 20 changes are off by 24%, 26% and 26% of their mean size; the sign is right in 20, 19 and 20 of 20.", "1/ε with doping or alloying, in rutile, perovskites and MgO, where Al in rutile has only a sign, in r²SCAN+rVV10, PBEsol and the LDA: 7 changes are off by 132%, 122% and 136% of their mean size (mark 50%); the sign is right in 8, 5 and 7 of 10 (mark 80%). That misses. Scored again afterwards, with each polar cell's own permittivity: 7 changes are off by 62%, 72% and 63% of their mean size; the sign is right in 8, 6 and 7 of 10.", "Whether a crystal, alloy or strained film is ferroelectric when cold, in r²SCAN+rVV10, PBEsol and the LDA: it's right in 17, 15 and 17 of 19 (mark 80%). That passes.", "SrTiO₃'s permittivity between ±1 MV/cm at room temperature, from a fit that is probably extrapolated, and which of two directions in rutile a field lowers more, in r²SCAN+rVV10, PBEsol and the LDA: 1 value is off by 39%, 54% and 17%, or with signs 39%, 54% and 17% (mark 30%); the sign is right in 1, 1 and 1 of 1 (mark 100%). That misses.", "Undoped oxides' soft modes at room temperature, in r²SCAN+rVV10, PBEsol and the LDA: 11 values are off by a mean 17%, 27% and 15%, or with signs −14%, −27% and −9% (mark 15%). That misses.", "Undoped oxides' lattice constants at room temperature, in r²SCAN+rVV10, PBEsol and the LDA: 12 values are off by a mean 0.2%, 0.3% and 1.2%, or with signs −0.2%, −0.3% and −1.2% (mark 0.5%). That passes.", "Undoped oxides' optical permittivity, which for the first method is PBEsol's on its structure, in r²SCAN+rVV10, PBEsol and the LDA: 7 values are off by a mean 15%, 16% and 15%, or with signs 15%, 16% and 15% (mark 10%). That misses.", "Undoped oxides' gaps, mostly optical ones, in HSE06, the dielectric-dependent hybrid, r²SCAN+rVV10, PBEsol and the LDA: 18 values are off by a mean 8%, 6%, 29%, 42% and 40%, or with signs −2.6%, 3.0%, −29%, −42% and −40% (mark 10%); 11 changes are off by 38%, 20%, 38%, 48% and 43% of their mean size (mark 50%); the sign is right in 10, 11, 10, 9 and 10 of 11 (mark 80%). That passes.", "A ferroelectric cell's permittivity is that of one frozen domain. So a dopant or strain that makes it more polar can lower it here, and yet raise it at room temperature, by bringing the Curie point nearer. No such permittivity has a check against measurements.", "A finer k-mesh moved a soft mode's force constant by up to 0.1 eV/Å² in rutile, anatase and SrTiO₃, which is about 3% of a permittivity of 100, and 30% of one of 1,000. Equivalent axes can differ by as much. Four cases were repeated whole on finer meshes, which moved their gaps by under 1%.", "In the first 63 repeats in Quantum ESPRESSO, with other potentials, PBEsol's 1/ε differed by a median 3%. Soft crystals differed more: KTaO₃'s permittivity was about 330 here and 2,500 there, and BaO's 109 and 75.", "A doped cell is one arrangement, and not an average over them. So the arrangement, and the cell's shape, can decide the sign of a change, and of a trend with the share.", "The learned potential slightly favours polar forms. Of the first 135 cells that were searched again from another seed, two ended lower, by 1 and 4 meV per formula unit. "], "doubts": ["Some of these results are doubtful; see the notes after them."], "static_permittivity_along_a_b_c": {"r²SCAN+rVV10": [22.8, 42.4, 34.1], "PBEsol": [25.2, 54.1, 37.0], "LDA": [26.7, 77.3, 41.5]}, "mean_static_permittivity": {"r²SCAN+rVV10": 33.1, "PBEsol": 38.8, "LDA": 48.5}, "principal_static_permittivities": {"r²SCAN+rVV10": [22.0, 32.4, 44.9], "PBEsol": [24.3, 36.2, 55.8], "LDA": [25.8, 41.2, 78.6]}, "optical_permittivity_along_a_b_c": {"PBEsol on the r²SCAN+rVV10 structure": [5.17, 5.44, 5.31], "PBEsol": [5.21, 5.49, 5.34], "LDA": [5.36, 5.64, 5.47]}, "along b (the most polarisable axis in PBEsol)": {"static_permittivity's_numerical_range": {"r²SCAN+rVV10": [41.4, 43.4], "PBEsol": [52.4, 56.0], "LDA": [73.7, 81.4]}, "permittivity_between_fields_of_±1_MV_per_cm": {"r²SCAN+rVV10": 81.5, "PBEsol": 82.6, "LDA": 129}, "polarisation_gained_in_each_field_uC_per_cm2": {"r²SCAN+rVV10": [10.98, 3.27], "PBEsol": [10.51, 3.93], "LDA": [17.68, 4.92]}, "energy_stored_in_each_field_J_per_cm3": {"r²SCAN+rVV10": [4.79, 1.59], "PBEsol": [4.47, 1.88], "LDA": [8.32, 2.26]}}, "soft_mode_along_a_b_c_per_cm": {"r²SCAN+rVV10": [157, 224, 145], "PBEsol": [149, 127, 137], "LDA": [159, 116, 143]}, "its_share_of_the_ions'_permittivity": {"r²SCAN+rVV10": [0.27, 0.18, 0.13], "PBEsol": [0.28, 0.15, 0.12], "LDA": [0.24, 0.42, 0.13]}, "the_cell's_lowest_and_highest_optical_vibration_per_cm": {"PBEsol": [80, 3022]}, "gap_eV": {"r²SCAN+rVV10": 2.86, "PBEsol": 2.43, "LDA": 2.28, "HSE06": 4.02, "dielectric-dependent hybrid": 4.19}, "dielectric-dependent_hybrid's_share_of_exact_exchange": 0.188, "space_group": {"r²SCAN+rVV10": "P1, with a polar distortion", "PBEsol": "P1, with a polar distortion", "LDA": "P1, with a polar distortion"}, "a_b_c_A": {"r²SCAN+rVV10": [4.134, 4.028, 4.066], "PBEsol": [4.122, 4.006, 4.054], "LDA": [4.065, 3.969, 4.018]}, "angles_deg": {"r²SCAN+rVV10": [89.9, 89.7, 89.9], "PBEsol": [89.9, 89.7, 89.8], "LDA": [89.8, 89.8, 89.8]}, "volume_per_formula_unit_A3": {"r²SCAN+rVV10": 67.7, "PBEsol": 66.94, "LDA": 64.81}, "mean_polar_shift_of_Ti_along_a_b_c_A": {"r²SCAN+rVV10": [0.175, -0.012, 0.102], "PBEsol": [0.175, -0.006, 0.108], "LDA": [0.153, 0.001, 0.1]}, "polarisation_of_the_ions'_shifts_by_formal_charges_uC_per_cm2": {"r²SCAN+rVV10": 22.9, "PBEsol": 23.9, "LDA": 21.9}, "mean_angle_at_the_anions_that_join_octahedra_deg": {"r²SCAN+rVV10": 171.0, "PBEsol": 170.6, "LDA": 171.3}, "what_explains_them_in_r²SCAN+rVV10": {"by_element": {"Ba": {"mean_bond_A": 2.869, "shortest_bond_A": 2.725, "coordination": 11.6, "largest_shift_A": 0.24, "mean_PBEsol_born_charge_along_a_b_c_e": [2.78, 2.78, 2.8]}, "Ti": {"mean_bond_A": 1.917, "shortest_bond_A": 1.811, "coordination": 4.6, "largest_shift_A": 0.33, "mean_PBEsol_born_charge_along_a_b_c_e": [5.2, 5.86, 5.54]}, "Y": {"mean_bond_A": 2.217, "shortest_bond_A": 2.207, "coordination": 6.0, "largest_shift_A": 0.06, "mean_PBEsol_born_charge_along_a_b_c_e": [4.93, 4.8, 4.99]}, "O": {"largest_shift_A": 0.32, "mean_PBEsol_born_charge_along_a_b_c_e": [-2.67, -2.85, -2.8]}, "H": {"mean_bond_A": 0.975, "shortest_bond_A": 0.975, "coordination": 1.0, "largest_shift_A": 0.32, "mean_PBEsol_born_charge_along_a_b_c_e": [0.39, 0.41, 0.94]}}, "framework's_bonds": {"ideal": 48, "lost": 0, "new": 0}, "valence_edge": {"over_the_mean_potential_at_the_oxygen_cores_eV": 122.09, "elements'_shares": {"O": 0.99}}, "conduction_edge": {"over_the_mean_potential_at_the_oxygen_cores_eV": 124.95, "elements'_shares": {"Ti": 0.89, "O": 0.1}}}, "changes": {"from": "perovskite BaTiO₃, stress-free", "1000 over the mean static permittivity": {"r²SCAN+rVV10": 9.7, "PBEsol": 7.9, "LDA": 9.4, "methods_agree_on_the_sign": "yes"}, "the permittivity between fields of ±1 MV/cm along the most polarisable axis": {"r²SCAN+rVV10": 28.1, "PBEsol": 16.2, "LDA": -130.0, "methods_agree_on_the_sign": "no"}, "the gap, in eV": {"r²SCAN+rVV10": 0.11, "PBEsol": 0.11, "LDA": 0.15, "HSE06": 0.15, "dielectric-dependent hybrid": 0.31, "methods_agree_on_the_sign": "yes"}}, "r²SCAN+rVV10_structure": {"cell_A": [[8.267, 0.01, 0.018], [0.01, 8.055, 0.006], [0.018, 0.006, 8.132]], "fractional_positions": {"Ba": "0.9981 0.9964 0.0045; 0.9843 0.9908 0.4990; 0.0029 0.5001 0.0061; 0.0020 0.4950 0.5008; 0.5160 0.9978 0.0024; 0.5221 0.9974 0.5014; 0.5095 0.5047 0.0055; 0.5077 0.4991 0.5003", "Ti": "0.2706 0.2562 0.2394; 0.2720 0.2545 0.7733; 0.2693 0.7672 0.2516; 0.7654 0.2443 0.2571; 0.7658 0.2442 0.7641; 0.7626 0.7394 0.2579; 0.7505 0.7358 0.7632", "Y": "0.2502 0.7542 0.7473", "O": "0.2487 0.2361 0.0015; 0.9859 0.2485 0.2461; 0.2475 0.0002 0.2593; 0.2482 0.2533 0.4916; 0.9844 0.2526 0.7523; 0.2429 0.0270 0.7164; 0.2429 0.7520 0.0190; 0.9822 0.7495 0.2467; 0.2486 0.4819 0.2438; 0.2404 0.7338 0.4770; 0.9780 0.7549 0.7452; 0.2416 0.4802 0.7511; 0.7463 0.2542 0.9955; 0.4906 0.2481 0.2437; 0.7461 0.0056 0.2439; 0.7453 0.2516 0.4885; 0.4924 0.2540 0.7553; 0.7469 0.0117 0.7490; 0.7470 0.7485 0.9952; 0.4934 0.7524 0.2488; 0.7444 0.5023 0.2457; 0.7470 0.7500 0.4871; 0.5184 0.7553 0.7448; 0.7465 0.5026 0.7470", "H": "0.2455 0.1391 0.5315"}}, "notes_on_the_results": {"doubts": ["In r²SCAN+rVV10 and PBEsol a field of 1 MV/cm seems to switch the cell to another polarisation or form, which may even lie slightly lower, so the permittivity between the fields includes that jump, and may not be reversible.", "In the LDA a field of 1 MV/cm polarises it over 50% more than its static permittivity would, so it's probably driven into or near another form, and may not come back.", "In r²SCAN+rVV10, PBEsol and the LDA the cell is polar, so its permittivity may be a frozen ferroelectric's, and far from that at room temperature."]}, "run_times": ["a search with the learned potential PET-MAD (41 atoms): 309 s on 16 vCPUs (AMD EPYC).", "PBEsol relaxation in VASP, 10 runs (41 atoms): 323 to 1,231 s each on 32 vCPUs (AMD EPYC, Intel Xeon).", "PBEsol forces on displaced atoms in VASP, 30 runs (41 atoms): 1,079 to 4,119 s each on 32 vCPUs (AMD EPYC, Intel Xeon).", "r²SCAN+rVV10 relaxation in VASP, 4 runs (41 atoms): 993 to 2,248 s each on 32 vCPUs (AMD EPYC, Intel Xeon).", "PBEsol permittivity and Born charges by perturbation theory in VASP, 4 runs (41 atoms): 1,756 to 2,864 s each on 32 vCPUs (AMD EPYC, Intel Xeon).", "r²SCAN+rVV10 forces on displaced atoms in VASP, 18 runs (41 atoms): 1,012 to 1,756 s each on 32 vCPUs (AMD EPYC, Intel Xeon).", "r²SCAN+rVV10 relaxation under constant forces in VASP, 11 runs (41 atoms): 1,071 to 2,173 s each on 32 vCPUs (AMD EPYC, Intel Xeon).", "PBEsol relaxation under constant forces in VASP, 4 runs (41 atoms): 398 to 742 s each on 32 vCPUs (AMD EPYC, Intel Xeon).", "LDA relaxation in VASP, 3 runs (41 atoms): 387 to 1,095 s each on 32 vCPUs (AMD EPYC, Intel Xeon).", "LDA forces on displaced atoms in VASP, 10 runs (41 atoms): 327 to 2,495 s each on 32 vCPUs (AMD EPYC, Intel Xeon).", "LDA permittivity and Born charges by perturbation theory in VASP, 2 runs (41 atoms): 1,920 to 2,345 s each on 32 vCPUs (AMD EPYC, Intel Xeon).", "LDA relaxation under constant forces in VASP, 6 runs (41 atoms): 411 to 1,270 s each on 32 vCPUs (AMD EPYC, Intel Xeon).", "r²SCAN+rVV10 levels on a fine mesh in VASP (41 atoms): 813 s on 32 vCPUs (Intel Xeon).", "PBEsol levels on a fine mesh in VASP, 2 runs (41 atoms): 413 to 434 s each on 32 vCPUs (Intel Xeon).", "LDA levels on a fine mesh in VASP (41 atoms): 708 s on 32 vCPUs (AMD EPYC).", "HSE06 single point in VASP (41 atoms): 1,179 s on 32 vCPUs (AMD EPYC).", "dielectric-dependent hybrid single point in VASP (41 atoms): 905 s on 32 vCPUs (AMD EPYC)."]}